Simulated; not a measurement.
{"formula": "Ag(NH3)Br", "space_group": "P2_1/m", "property": "Bader charges", "method": {"name": "r²SCAN+rVV10, with Bader's analysis of the density", "program": "our DFT code", "known_error": "In our tests on over 100 crystals, our DFT code's and VASP's mean charges of an element differed by 0.01 e in the median, and by about 0.3 e at most, in perchlorates, where our DFT code's match a calculation with all the electrons."}, "notes": ["A Bader charge is not an oxidation state: in a salt it's usually smaller, and in an alloy it also counts how the atoms share the space.", "Our own script averages the atoms' charges, and gives any maximum of the density on a bond between two like atoms of a non-metal or metalloid to those atoms.", "The remaining notes are on the crystal's structure and ground state.", "r²SCAN+rVV10 puts Cu's and Ag's filled d levels too high, so such a compound's gap is typically 0.6 to 1.1 eV too narrow, and can close."], "values": {"mean_charges_e": {"Ag": 0.48, "N": -1.14, "H": 0.42, "Br": -0.58}, "mean_basin_volumes_Å3": {"Ag": 21.1, "N": 15.1, "H": 3.6, "Br": 33.2}}, "structure": {"cell": {"a": 4.172, "b": 5.734, "c": 6.741, "beta": 96.37}, "sites": [["Ag", "2e", 0.1591, 0.25, 0.0269], ["N", "2e", 0.9575, 0.25, 0.3127], ["H", "2e", 0.1343, 0.25, 0.4298], ["H", "4f", 0.1835, 0.607, 0.674], ["Br", "2e", 0.5394, 0.25, 0.7561]], "relaxed_in": "r²SCAN+rVV10", "starting_structure": "a measured one from the Crystallography Open Database"}, "ground_state": {"method": "r²SCAN+rVV10", "program": "our DFT code", "energy_above_hull_meV_per_atom": 64, "magnetic_order": "none"}, "run_times": {"this_property": ["Our DFT code, r²SCAN+rVV10 single point with Bader charges (12 atoms, 270 k-points): 7 s on 16 vCPUs (AMD EPYC)."]}}